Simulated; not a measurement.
{"formula": "Cs3MnF7", "space_group": "P4/mbm", "property": "magnetocrystalline anisotropy and orbital moments", "method": {"name": "r²SCAN with spin–orbit coupling, in the projected form, by second variation, without the spins' canting", "program": "dft", "known_error": "On insulators with first-row d³ or high-spin d⁵ ions in our tests, it missed the measured anisotropy by up to 0.35 meV per magnetic atom. On eight of those in the DFT code, second variation missed by up to 0.13 meV, which was half of that crystal's measured value, and gave the wrong sign for one with a tiny anisotropy. r²SCAN has no unique form for spins that can tilt. On 60 random magnets with small cells, in the DFT code but with older PAW data and coarser k-meshes, the spin–orbit part in its multicollinear form, which we trust less, differed from the projected form's by a median of 21%, and had the other sign for 6."}, "notes": ["These values belong to the calculated collinear order, which may well not be the real one, and another order would have others.", "The anisotropy is for 0 K, and includes the dipolar energy. We haven't tested the orbital moments against measurements.", "An element's sites are numbered as they come in the structure.", "The remaining notes are on the crystal's structure and ground state.", "In our tests on five chlorides and bromides, the gap in r²SCAN with a U was up to 1.5 eV too narrow. We have tested no fluoride, whose gap may be several eV too narrow.", "r²SCAN+U can choose the wrong magnetic order, or give one to a crystal that really has none."], "caution": "Some of these results are doubtful; see the notes after them.", "structure": {"cell": {"a": 8.337, "c": 6.24}, "sites": [["Cs", "2a", 0, 0, 0], ["Cs", "4h", 0.1914, 0.6914, 0.5], ["Mn", "2d", 0, 0.5, 0], ["F", "2b", 0, 0, 0.5], ["F", "4g", 0.1537, 0.6537, 0], ["F", "8k", 0.3919, 0.8919, 0.2072]], "relaxed_in": "r²SCAN+U (U = 1.7 eV on Mn)", "starting_structure": "a measured one from the Crystallography Open Database"}, "values": {"anisotropy_constant_MJ_per_m3": -0.015, "anisotropy_energy_meV_per_magnetic_atom": -0.02, "easy_plane_at_right_angles_to": "c", "direction_is_clear_of_the_known_error": false, "spin_magnetisation_T": 0.16, "orbital_moments_μB": {"spins along c": {"Mn": -0.016}, "spins along a": {"Mn": -0.016}}}, "ground_state": {"method": "r²SCAN+U", "program": "dft", "energy_above_hull_meV_per_atom": 0, "magnetic_order": "ferromagnetic", "kind_of_order_is_decided_in_this_method": false}, "notes_on_the_results": {"notes": ["Spin–orbit coupling is added to the collinear state by second variation. In r²SCAN the spin moments within atomic spheres are Mn 2.44, F2 0.03 μB. This calculation leaves out the U, so its moments and gap differ from the ground state's. Without spin–orbit coupling, and on a rough k-mesh, the gap is about 2.8 eV.", "The spins come out lying in the plane at right angles to c. Along c they cost 0.0201 meV per magnetic atom more, so K = −0.0148 MJ/m³. K is less than semilocal functionals usually miss by in an insulator, so which direction is easier isn't settled.", "In meV per magnetic atom, the energy along a less that along c is made of −0.0189 from spin–orbit coupling in second variation and −0.0012 from the dipolar fields between the atoms (without a sample's shape). Half the change in each element's spin–orbit energy is Cs −0.0034, Mn −0.0157, F +0.0004. That splits what two elements cause together equally between them, and would add up to the first part if second order were exact.", "Orbital moments are means over a site's atoms, projected on orthogonalised (Löwdin) atomic orbitals, in second variation, and positive where parallel to the atom's spin.", "The anisotropy field 2|K|/M would be 0.231 T, but no field, magnetic hardness or energy product is given as a value, since K's sign isn't settled.", "The dipolar part is summed over the spin density of the run without spin–orbit coupling. It leaves out each atom's field on itself, taking an atom to be all the points that lie nearest to it. With touching spheres as the atoms, it would be −0.0017 meV per magnetic atom, in place of −0.0012.", "In its projected form, r²SCAN sees the spin density only along the direction that is being tested, so a tilt of the spins away from that direction has no exchange field. Symmetry lets the spins cant when they lie along some of these directions. The projected form leaves out the energy of that canting, which can exceed the whole anisotropy, and reverse its sign. Second variation in the multicollinear form, which includes canting but can also give an ion a false anisotropy, above all one of spin ½, would make the whole energy along a less that along c −0.0175 meV per magnetic atom, in place of −0.0201.", "The finest k-mesh has 288 points, with a smearing of 0.05 eV. The directions are compared by their free energies at that smearing. The PAW data and the cutoff, of 627 eV, are the defaults of the DFT code.", "The remaining notes are on the crystal's structure and ground state.", "The magnetic order is undecided, since the lowest states are too close to rank with confidence."]}, "run_times": {"this_property": ["r²SCAN single point (22 atoms, 36 k-points, spin-polarised): 21 s on 4 vCPUs (Intel Xeon).", "NumPy and SciPy, dipolar sum over the spin density: 28 s on 4 vCPUs (Intel Xeon).", "r²SCAN single point with force-theorem magnetic anisotropy, continued from the converged state, 2 runs (22 atoms, 36 k-points, 288-point k-mesh for the non-self-consistent bands, spin-polarised): 3.2 to 4.0 min each on 4 vCPUs (Intel Xeon).", "Together these used 32 vCPU-minutes."]}}